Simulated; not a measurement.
{"formula": "CaYNiS3", "space_group": "Cmcm", "property": "magnetic ground state among collinear orders", "method": {"name": "r²SCAN", "program": "dft", "known_error": "On metals of V to Ni other than oxides and halides in our tests, it told rightly whether a magnet has a net moment or is an antiferromagnet in 82 of 96, made strong magnets' net moments 14% too large on average, and gave moments to 13 of 22 that have no magnetic order. Its competing phases and elements may have used any of our builds. Put on one zero, their energies agreed within 0.13 meV per atom in nine of ten, but about one magnetic run in fifty ended in another state."}, "notes": ["The moments are spins alone, and a site's is that within a sphere whose radius is about 0.4 of its atom's shortest bond.", "A label such as S1 counts that element's sites, in the structure's order.", "Without a U, r²SCAN can turn an insulating sulfide or selenide with moments into a metal, as r²SCAN did GaV₄S₈ in our tests, though most such metals had no gap in HSE06 either.", "r²SCAN can give a metal moments that are too large, or that the real one lacks, and can choose the wrong order."], "caution": "Some of these results are doubtful; see the notes after them.", "values": {"magnetic_order": "ferromagnetic", "kind_of_order_is_decided_in_this_method": false, "net_moment_μB_per_formula_unit": 1.0, "magnetisation_T": 0.095, "site_moments_μB": {"Ni": 0.83, "S1": 0.06, "S2": 0.04}, "spin_polarisation_at_fermi_level_percent": -100, "whole_band_gap_of_the_insulating_spin_eV": 1.35, "list_of_orders": [{"order": "parallel spins", "energy_meV_per_magnetic_atom": 0}, {"order": "spins opposed in none of the Ni–Ni pairs at 3.82 Å, none at 5.12 Å and all at 6.56 Å", "energy_meV_per_magnetic_atom": 2.4}, {"order": "spins opposed in none of the Ni–Ni pairs at 3.82 Å, half at 5.12 Å and none at 6.56 Å", "energy_meV_per_magnetic_atom": 13.7}, {"order": "spins opposed in none of the Ni–Ni pairs at 3.82 Å, half at 5.12 Å and all at 6.56 Å", "energy_meV_per_magnetic_atom": 13.9}, {"order": "spins opposed in all of the Ni–Ni pairs at 3.82 Å, half at 5.12 Å and half at 6.56 Å", "energy_meV_per_magnetic_atom": 64}]}, "structure": {"cell": {"a": 3.819, "b": 12.56, "c": 10.201}, "sites": [["Ca", "4c", 0, 0.2456, 0.25], ["Y", "4a", 0, 0, 0], ["Ni", "4c", 0, 0.5157, 0.25], ["S", "4c", 0, 0.9144, 0.25], ["S", "8f", 0, 0.3616, 0.5824]], "relaxed_in": "r²SCAN", "starting_structure": "a calculated one from the Alexandria database"}, "ground_state": {"method": "r²SCAN", "program": "dft", "energy_above_hull_meV_per_atom": 83}, "notes_on_the_results": {"notes": ["By their coarse meshes of k-points, the list's energies can be several meV off.", "The polarisation is averaged over about 0.1 eV, and is negative since it favours the minority spin.", "In a separate calculation of its elastic constants at 0 K, a strain lowered the structure's energy, so it came out mechanically unstable. These values are for it undistorted.", "The magnetic order is undecided, since the lowest states are too close to rank with confidence. One of them has opposed spins and no net moment, and the values are for another.", "This is the lowest state found from ten collinear starts. The list's distances and energies, per Ni, are from rougher runs with fewer k-points, on the structure relaxed from parallel spins. With the full k-points, and relaxed only where that promised a gain, the best other state lies 3.0 meV per Ni higher. The list leaves out further states, from +30 up.", "It is a half-metal, with its gap in the majority spin."]}}